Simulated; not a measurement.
{"formula": "RbHoSe2", "space_group": "R-3m", "property": "refractive index and optical absorption", "method": {"name": "r²SCAN+rVV10 by independent particles, moved to HSE06's gap, without excitons, local fields, phonons or spin–orbit coupling", "program": "our DFT code"}, "notes": ["The 4f electrons of Ho are held in the core, so every transition from or to them is missing, and the real crystal can absorb light below these onsets.", "The onsets share the error of HSE06's gap. In our tests on six semiconductors with 4f electrons in the core, HSE06's gap was narrower than the measured one, mostly an edge of absorption, by 0.35 eV on average and by up to 0.6.", "Coordinates of k are in the reciprocal axes of the conventional cell.", "The remaining notes are on the crystal's structure and ground state.", "Ho is calculated as trivalent, with its 4f electrons held in the core, so their moment and levels are left out. Its PAW file is pslibrary's, regenerated with an added f projector that was set by agreement with VASP.", "The gap in r²SCAN+rVV10 is usually too narrow, but the 4f levels that are left out, above all Pr's and Tb's, can really lie inside a wide gap, and make the real one narrower still."], "values": {"refractive_index_at_long_wavelengths": 2.26, "electronic_permittivity": 5.1, "refractive_index_at_589_nm": 2.39, "refractive_index_at_589_nm_by_polarisation": {"across c": 2.43, "along c": 2.3}, "birefringence_at_long_wavelengths": 0.1, "birefringence_at_589_nm": 0.137, "abbe_number": 12, "onset_of_direct_absorption_at_1_per_μm_eV": 3.6, "onset_above_band_gap_eV": 0.89, "onset_of_direct_absorption_at_10_per_μm_eV": 3.66, "direct_absorption_at_589_nm_per_μm": 0, "efficiency_of_an_ideal_solar_cell_0.5_μm_thick_by_direct_absorption_percent": 0.6}, "structure": {"cell": {"a": 4.168, "c": 23.672}, "sites": [["Rb", "3a", 0, 0, 0], ["Ho", "3b", 0, 0, 0.5], ["Se", "6c", 0, 0, 0.2321]], "relaxed_in": "r²SCAN+rVV10", "starting_structure": "a measured one from the Crystallography Open Database"}, "ground_state": {"method": "r²SCAN+rVV10", "program": "our DFT code", "energy_above_hull_meV_per_atom": 0, "magnetic_order_without_4f_moments": "none"}, "notes_on_the_results": {"notes": ["Every transition is moved up by 0.55 eV, which makes the least direct gap 3.60 eV, as in HSE06. The band gap in HSE06 is 2.72 eV, and without phonons nothing is absorbed between the two.", "The transition across r²SCAN+rVV10's least direct gap, at the zone-boundary point k = (0, 0.5, 1), is allowed: its Kane energy 2|p|²/m is 2.33 eV, as a mean over polarisations (3.5 across c and 0.00 along c). Another strong transition lies only 0.06 eV higher, and isn't counted.", "The polarisations' onsets lie close together: their spread, from where one reaches 1 per μm to where all do, is 0.01 eV.", "Up to 11 eV, the mean ε₂, smoothed, has peaks of 9.0 at 4.2 eV, 8.0 at 6.6 eV, 7.8 at 7.4 eV and 3.6 at 9.4 eV.", "Sunlight (AM1.5G) offers 3.8 mA/cm² above the band gap of 2.72 eV, of which a film 500 nm thick on a mirror, with no reflection at its front, absorbs 0.3 by direct transitions. With only the radiative loss of a perfect absorber with that gap, a film's efficiency would be 0.6%. With so indirect a gap a real film also absorbs with a phonon's help, as silicon does, and could be far more efficient."], "on_the_method": {"known_error": "We have no test with 4f electrons held in the core, and in our tests on 54 other crystals with direct gaps over 1.2 eV, it missed the refractive index measured below the gap by 3% on average."}}, "run_times": {"this_property": ["Our DFT code, HSE06 single point with band energies (4 atoms, 100 k-points, bands at 3 k-points): 28 s on 16 vCPUs (AMD EPYC).", "Our DFT code, r²SCAN+rVV10 single point with independent-particle optics, 2 runs (4 atoms, 196 k-points): 10 s (1 k-point for the optics, 15 empty bands) and 2.2 min (27 empty bands) on 4 vCPUs (AMD EPYC).", "Together these used 17 vCPU-minutes."]}}